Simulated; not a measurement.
{"formula": "Fr2MnTe2", "space_group": "Ibam", "property": "band gap", "method": {"name": "HSE06, without phonons or spin–orbit coupling, but for the values that name the coupling", "program": "dft", "known_error": "In our tests on eight chalcogenides of divalent manganese, HSE06 missed the measured gap by 0.3 eV on average, and was about 1 eV too narrow in the one oxide."}, "notes": ["Excitations within a partly filled d shell can absorb light far below this gap.", "That is with the moments along c, and is only an estimate, since a magnet's band edges may be other states in the two methods.", "Coordinates of k are in the reciprocal axes of the conventional cell.", "The remaining notes are on the crystal's structure and ground state.", "Nearly all the compounds of Fr from which the hull is built are copies of like elements' compounds, so a missing competing phase is likelier than usual.", "r²SCAN+rVV10 can choose the wrong magnetic order, or give one to a crystal that really has none."], "values": {"band_gap_eV": 2.71, "gap_type": "indirect", "valence_top_at": "zone-boundary point k = (0, 0.5, 0.5)", "conduction_bottom_at": "Γ", "least_direct_gap_eV": 2.9, "least_direct_gap_at": "Γ", "band_gap_with_spin_orbit_eV": 2.58}, "structure": {"cell": {"a": 8.026, "b": 15.49, "c": 7.142}, "sites": [["Fr", "8j", 0.1666, 0.3527, 0], ["Mn", "4a", 0, 0, 0.25], ["Te", "8j", 0.1796, 0.0983, 0]], "relaxed_in": "r²SCAN+rVV10", "starting_structure": "a guess, made by putting other elements into another crystal's structure, with its cell estimated from like compounds, by learned potentials and a fit to DFT's volumes"}, "ground_state": {"method": "r²SCAN+rVV10", "program": "dft", "energy_above_hull_meV_per_atom": 0, "band_gap_eV": 2.23, "band_gap_with_spin_orbit_eV": 2.1, "magnetic_order": "antiferromagnetic"}, "notes_on_the_results": {"notes": ["The gap with spin–orbit coupling is HSE06's, less the 0.13 eV that the coupling takes from the gap in r²SCAN+rVV10 on this structure."]}, "run_times": {"this_property": ["HSE06 single point with band energies (10 atoms, 16 k-points, bands at 5 k-points, spin-polarised): 57 s on 32 vCPUs (Intel Xeon).", "PBEsol+U single point (10 atoms, 9 k-points, spin-polarised): 21 s on 4 vCPUs (Intel Xeon).", "HSE06 single point (10 atoms, 16 k-points, spin-polarised): 30 s on 16 vCPUs (Intel Xeon).", "Together these used 40 vCPU-minutes."]}}